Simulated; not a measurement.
{"formula": "CaTe3O8", "space_group": "C2/c", "property": "lattice thermal conductivity", "of": {"temperature_K": 300}, "method": {"name": "the phonons' Boltzmann equation with three-phonon, four-phonon and isotope scattering, and wave-like tunnelling between branches, on forces from r²SCAN", "program": "The DFT code, phono3py 4.13 and FourPhonon 1.3, with our own scripts for the force constants", "known_error": "In our test of r²SCAN near 300 K on 44 crystals that are bonded in three dimensions, it lay typically 13% above single crystals' measured values and 50% above polycrystals', and one in ten was off by a factor of 2."}, "notes": ["The conductivity is a mean over directions, for the perfect lattice as it is at 0 K, whether or not that survives to this temperature.", "The force constants were fitted to the forces in 70 randomly displaced supercells, with Born charges found by perturbation theory with r²SCAN.", "The strongest bonds set the cubic forces' share, which says little of a loosely held atom.", "The carriers' medians are weighted by the heat that each mode carries, and that of the free path needn't be the product of the other two. These medians follow whichever modes still carry the heat, so more scattering can raise them.", "The carriers' speed along a direction is only its part that way, and the figures that name no direction are of the mean.", "Branches are counted from the lowest at each wavevector.", "The phonons' mesh has 270 wavevectors, and a listed mode's share of the heat is that of all its equivalent wavevectors together. The modes nearest Γ also stand for the longer waves that the mesh misses, so their shares, and those of the lowest frequencies, depend on the mesh.", "Tunnelling between branches is in the conductivity, and is left out of the shares of the heat and of the medians.", "The grains' walls are taken to scatter every phonon. The values by axis within one grain have the bulk crystal's tunnelling.", "An element's sites are numbered in the order in which the structure lists them.", "Wavevectors q are in the reciprocal axes of the conventional cell.", "The values leave out spin–orbit coupling.", "The remaining notes are on the crystal's structure and ground state.", "The gap in r²SCAN is typically 20 to 30% too narrow, by our tests."], "values": {"conductivity_W_per_m_K": 4.1, "conductivity_by_axis_W_per_m_K": {"a": 3.8, "b": 2.7, "c": 5.4}, "principal_conductivities_W_per_m_K": [2.7, 3.8, 5.8], "isotopically_pure_conductivity_W_per_m_K": 4.1, "conductivity_in_100_nm_grains_W_per_m_K": 2.9, "conductivity_by_axis_within_one_100_nm_grain_W_per_m_K": {"a": 2.9, "b": 1.9, "c": 3.7}, "frequency_below_which_heat_is_carried_in_100_nm_grains_cm-1": {"50%": 67, "90%": 245}, "percent_of_heat_by_the_lowest_three_branches_in_100_nm_grains": 57, "lattice_thermal_diffusivity_mm2_per_s": 1.7, "isochoric_heat_capacity_MJ_per_m3_K": 2.35, "heat_carriers": {"median_free_path_nm": 32, "median_speed_km_per_s": 2.6, "median_lifetime_ps": 10, "percent_of_heat_capacity_that_carries_half_the_heat": 0.75}, "heat_carriers_along_the_best_direction": {"median_speed_km_per_s": 2.3, "median_lifetime_ps": 11, "percent_of_heat_capacity_that_carries_half_the_heat": 0.37}, "heat_carriers_along_the_worst_direction": {"median_speed_km_per_s": 1.6, "median_lifetime_ps": 12, "percent_of_heat_capacity_that_carries_half_the_heat": 0.36}, "frequency_below_which_heat_is_carried_cm-1": {"50%": 53, "90%": 184}, "percent_of_heat_by_frequency_cm-1": {"0 to 50": 46, "50 to 100": 36, "100 to 150": 6, "150 to 200": 2, "200 to 250": 3, "250 to 300": 1, "300 to 350": 1, "over 350": 4}, "percent_of_heat_by_branch": {"1": 17, "2": 23, "3": 27, "4": 8, "5": 6, "6": 1, "7 to 72": 17}, "modes_that_carry_the_most_heat": [{"branch": 3, "at": "q = (0, 0, 1/5)", "equivalent_wavevectors": 2, "frequency_cm-1": 48, "speed_km_per_s": 6.5, "lifetime_ps": 30, "percent_of_heat": 5.5}, {"branch": 3, "at": "q = (0, 1/9, 1/5)", "equivalent_wavevectors": 4, "frequency_cm-1": 53, "speed_km_per_s": 5.2, "lifetime_ps": 17, "percent_of_heat": 3.5}, {"branch": 1, "at": "q = (0, 0, 1/5)", "equivalent_wavevectors": 2, "frequency_cm-1": 21, "speed_km_per_s": 3.4, "lifetime_ps": 63, "percent_of_heat": 3.2}, {"branch": 3, "at": "q = (1/3, 0, 0)", "equivalent_wavevectors": 2, "frequency_cm-1": 47, "speed_km_per_s": 5.7, "lifetime_ps": 16, "percent_of_heat": 2.8}, {"branch": 2, "at": "q = (1/3, 1/9, −1/5)", "equivalent_wavevectors": 4, "frequency_cm-1": 34, "speed_km_per_s": 3.0, "lifetime_ps": 31, "percent_of_heat": 2.5}, {"branch": 3, "at": "q = (0, 1/9, 0)", "equivalent_wavevectors": 2, "frequency_cm-1": 26, "speed_km_per_s": 4.0, "lifetime_ps": 40, "percent_of_heat": 2.4}, {"branch": 2, "at": "q = (0, 1/9, 0)", "equivalent_wavevectors": 2, "frequency_cm-1": 19, "speed_km_per_s": 2.9, "lifetime_ps": 73, "percent_of_heat": 2.3}, {"branch": 3, "at": "q = (1/3, 1/9, 0)", "equivalent_wavevectors": 4, "frequency_cm-1": 53, "speed_km_per_s": 4.6, "lifetime_ps": 10, "percent_of_heat": 1.9}], "heat_capacity_weighted_anharmonic_linewidth_percent_of_frequency": 1.7, "cubic_forces_at_classical_thermal_displacements_percent_of_harmonic": 13, "four_phonon_percent_of_heat_carrying_phonons_scattering": 5, "tunnelling_percent_of_conductivity": 10}, "structure": {"cell": {"a": 12.58, "b": 5.693, "c": 10.031, "beta": 115.74}, "sites": [["Ca", "4e", 0, 0.4382, 0.25], ["Te", "4a", 0, 0, 0], ["Te", "8f", 0.2161, 0.0881, 0.858], ["O", "8f", 0.0804, 0.2181, 0.6619], ["O", "8f", 0.0989, 0.2415, 0.118], ["O", "8f", 0.1047, 0.0917, 0.4078], ["O", "8f", 0.1842, 0.3954, 0.9104]], "relaxed_in": "r²SCAN", "starting_structure": "a measured one from the Crystallography Open Database"}, "ground_state": {"method": "r²SCAN", "program": "dft", "energy_above_hull_meV_per_atom": 0, "magnetic_order": "none"}, "notes_on_the_results": {"notes": ["The direction of the lowest principal value lies along b.", "The conductivity would be 5% higher without four-phonon scattering, and 1% lower in the relaxation-time approximation.", "Our own correction for the longest sound waves, which phono3py's mesh samples poorly, gives 14% of the conductivity.", "Tunnelling isn't calculated again for the mean values without four-phonon scattering, with one isotope of each element and in grains, but is held at 0.39 W/(m K).", "By the fitted force constants, the lowest optical mode at Γ is 74 cm⁻¹, with 76% of its kinetic energy on Te (48% on Te2 and 27% on Te1) and 24% on O; and the lowest mode of the waves that double the cell, at q = (0, 0, 1/2), is 48 cm⁻¹, with 74% of its kinetic energy on Te (52% on Te2 and 23% on Te1) and 23% on O.", "A separate calculation of its harmonic spectrum, by frozen waves, found no imaginary mode at its own wavevectors.", "The remaining notes are on the crystal's structure and ground state.", "An estimate puts this formula's other structure higher. It rests on a stored DFT result in the DFT code's r²SCAN+rVV10, shifted by a fit to the scale of the DFT code's r²SCAN. Only the shift depends on a structure that a learned potential relaxed."]}, "run_times": {"this_property": ["Drawing of randomly displaced supercells: 3 s on 4 vCPUs (AMD EPYC).", "r²SCAN single point, 72 runs: from 10 s (72 atoms, 4 k-points) to 35 s (120 atoms, 6 k-points) on 16 vCPUs (AMD EPYC), summing to 23 min.", "r²SCAN single point, 2 runs (72 atoms, 3 k-points): 15 to 18 s each on 4 vCPUs (AMD EPYC).", "r²SCAN DFPT permittivity and Born charges with their ground state (24 atoms, 30 k-points, further k-points of its own for the field's response): 4 s on one H100 GPU.", "phono3py and FourPhonon, phonon Boltzmann transport with three-phonon scattering and randomly sampled four-phonon processes, after a fit of force constants to given forces (24 atoms, 270 three-phonon q-points): 7.2 min on 16 vCPUs (AMD EPYC).", "Together these used 8.1 vCPU-hours and 4 s of an H100."]}}